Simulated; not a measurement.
{"formula": "MoTe2", "space_group": "R3m", "property": "point defect", "of": {"defect": "W on Mo's site"}, "method": {"name": "r²SCAN+rVV10 supercell at one k-point, searched from several starting structures in PBEsol, corrected for its size, and set against HSE06's band edges", "program": "VASP 6.6.1, with our DFT code for the band edges and the permittivity, and pydefect 0.10.1 for the correction", "known_error": "This sort of defect wasn't checked systematically, but donors' levels deeper than 0.1 eV were 0.4 eV from measured ones on average, and anion vacancies' 0.6 eV; formation energies were 0.5 eV off for Schottky and Frenkel pairs, nearly all in halides, and a like calculation of neutral oxygen vacancies was 0.8 eV off."}, "notes": ["Charges from +2 to 0 were calculated, in a supercell of 48 atoms whose images lie 10.8 Å apart. There, at one mean-value k-point, away from Γ, VASP relaxed seven defect structures with PBEsol, and then, with r²SCAN+rVV10, the best at each charge that the defect held. A relaxation stops, often at its first step in the second functional, once it is predicted to gain under 4 meV more in the first or 8 meV in the second, and that gain is counted. One that runs out of steps may have up to 50 meV left. The size correction (after Kumagai and Oba) uses a static permittivity of 9 to 20 by axis.", "Only the nearest neighbours are listed, so longer bonds may be left out.", "The remaining notes are on the crystal's structure and ground state.", "Without spin–orbit coupling, a narrow gap in r²SCAN+rVV10 of a compound of Sb, Te, Hg or Tl can be too wide as well as too narrow."], "caution": "Some of these results are doubtful; see the notes after them.", "values": {"host_band_gap_eV": 1.25, "stable_charges": [0], "further_charges_may_be_stable": true, "transition_levels": [], "formation_energy_with_fermi_level_at_valence_band_top_eV": {"0": 0.1}, "formation_energy_with_fermi_level_in_mid_gap_eV": 0.1, "growth_for_these_energies": {"favours_the_defect": "most", "chemical_potentials_from_elements_at_0_K_eV": {"W": -0.34, "Mo": -0.91}, "in_equilibrium_with": ["solid WTe₂ from the Materials Project"]}}, "structure": {"cell": {"a": 3.546, "c": 21.336}, "sites": [["Mo", "3a", 0, 0, 0], ["Te", "3a", 0, 0, 0.2494], ["Te", "3a", 0, 0, 0.4174]], "relaxed_in": "r²SCAN+rVV10", "starting_structure": "a calculated one from the Alexandria database"}, "ground_state": {"method": "r²SCAN+rVV10", "program": "our DFT code", "energy_above_hull_meV_per_atom": 0, "magnetic_order": "none"}, "notes_on_the_results": {"notes": ["Aligned by the mean electrostatic potential, HSE06's valence-band top lies 0.22 eV below r²SCAN+rVV10's, and its conduction-band bottom 0.12 eV above r²SCAN+rVV10's, whose gap is 0.91 eV with the supercell's settings. These values leave out spin–orbit coupling, which narrows the ground state's gap by 0.02 eV. Unless it is said below, a deep level stays put while those edges move, so its depth changes by that edge's shift.", "The defect is neutral at every Fermi level, with no level in the gap.", "At a charge of 0, it has 6 Te at 2.72 Å, where Mo had 6 Te at 2.72 Å.", "Where W has a partly filled d or f shell, its levels are less sure, since r²SCAN misplaces such a shell. No run was made at a negative charge, since the search stops where PBEsol shows no level of the defect's own for more electrons, so such a state isn't ruled out."]}, "run_times": {"this_property": ["Our DFT code, r²SCAN single point, 2 runs (3 atoms): 6 s (196 k-points) and 7 s (578 k-points) on 4 vCPUs (AMD EPYC).", "Our DFT code, r²SCAN single point with band energies, 3 runs (3 atoms): from 7 s (196 k-points, bands at 95 k-points) to 7 s (256 k-points, bands at 4 k-points) on 4 vCPUs (AMD EPYC), summing to 21 s.", "Our DFT code, HSE06 single point with band energies (3 atoms, 256 k-points, bands at 4 k-points): 49 s on 16 vCPUs (AMD EPYC).", "Our DFT code, r²SCAN DFPT Γ-point phonons, permittivity and Born charges with their ground state (3 atoms, 338 k-points, further k-points of its own for the field's response): 42 s on 4 vCPUs (AMD EPYC).", "pydefect, finite-size charge corrections, 3 runs: 3 s each on 4 vCPUs (AMD EPYC), summing to 9 s.", "Its runs, timed or not, include those on the perfect crystal, and any on an element, but not those behind its hull of competing phases."]}}